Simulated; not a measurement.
{"formula": "Mg(NH3)2Cl2", "space_group": "Imma", "property": "orbital make-up of the electronic states", "method": {"name": "r²SCAN+rVV10, with Löwdin's projections of the states", "program": "our DFT code", "known_error": "In our tests on 61 crystals, our DFT code and VASP agreed within 0.05 eV on a centre and 1 point on a share nine times in ten, but another choice of orbitals often changes a share by 10 to 60% of itself, and typically moves a centre by 0.1 eV, or by 0.3 for an early metal's d and 0.7 for a metal's p."}, "notes": ["Our DFT code projects the states on free atoms' orbitals, made orthogonal by Löwdin's method, and our own script averages over energy, so counts and shares are approximate.", "A shell's centre is the mean energy of the middle 80% of its filled states, over all its element's atoms, and its marks are the means around their 10% and 90% points. Its count includes its share of the bonds, so a formally empty shell has one too.", "What a shell has below the lowest energy that is counted, as in the 2s bands of N, O and F, is left out, so its count can be short.", "Energies are from the valence-band top, and states are counted down to −12 eV. A shell may have gaps between its marks, so its centre is a mean and needn't be a level. Weight in a distant band can pull a mark far out, and the centre too.", "The shares of the highest filled and the lowest empty state are means over any states that are degenerate with them. Those within 0.3 eV can differ, since a flatter band nearby can outweigh that state.", "The remaining notes are on the crystal's structure and ground state.", "The gap in r²SCAN+rVV10 is typically 20 to 30% too narrow, by our tests."], "caution": "Some of these results are doubtful; see the notes after them.", "structure": {"cell": {"a": 7.427, "b": 8.054, "c": 8.089}, "sites": [["Mg", "4e", 0, 0.25, 0.2452], ["N", "8h", 0, 0.0158, 0.7642], ["H", "8h", 0, 0.0728, 0.6518], ["H", "16j", 0.1083, 0.0618, 0.8267], ["Cl", "8i", 0.2423, 0.25, 0.4657]], "relaxed_in": "r²SCAN+rVV10", "starting_structure": "a calculated one from the Materials Project"}, "values": {"filled_shells": {"N 2p": {"electrons_per_atom": 4.4, "centre_eV": -4.34, "lower_mark_eV": -6.0, "upper_mark_eV": -1.1}, "H 1s": {"electrons_per_atom": 0.5, "centre_eV": -5.74, "lower_mark_eV": -6.0, "upper_mark_eV": -4.6}, "Cl 3p": {"electrons_per_atom": 5.8, "centre_eV": -1.18, "lower_mark_eV": -2.6, "upper_mark_eV": -0.5}}, "shares_within_0.3_eV_of_the_valence_band_top_percent": {"Cl 3p": 73, "N 2p": 24, "the rest": 3}, "shares_within_0.3_eV_of_the_conduction_band_bottom_percent": {"H 1s": 36, "Cl 3p": 1, "N 2p": 1, "the rest": 61}, "shares_of_the_highest_filled_state_percent": {"Cl 3p": 70, "N 2p": 28, "the rest": 2}, "shares_of_the_lowest_empty_state_percent": {"H 1s": 36, "the rest": 63}}, "ground_state": {"method": "r²SCAN+rVV10", "program": "our DFT code", "energy_above_hull_meV_per_atom": 0, "magnetic_order": "none"}, "notes_on_the_results": {"notes": ["The rest of the states lies in shells that aren't named, such as most elements' outer s, or in no orbital, as between the atoms. At the conduction-band bottom it is so large that the named shells are a poor description. Most metals' empty p shells aren't projected on, so their neighbours' counts and shares take in part of that weight.", "The remaining notes are on the crystal's structure and ground state.", "Learned potentials relaxed some other structures of this formula and put them higher, and DFT didn't calculate them, so one may still be lower."]}, "run_times": {"this_property": ["Our DFT code, r²SCAN+rVV10 single point with density of states (22 atoms, 5×5×5 k-mesh, 10×10×10 k-mesh for the density of states): 16 s on 16 vCPUs (AMD EPYC)."]}}